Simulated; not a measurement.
{"formula": "MnCo3Pt4", "space_group": "Pmma", "property": "Bader charges", "method": {"name": "r²SCAN, with Bader's analysis of the density", "program": "our DFT code", "known_error": "In our tests on over 100 crystals, our DFT code's and VASP's mean charges of an element differed by 0.01 e in the median, and by about 0.3 e at most, in perchlorates, where our DFT code's match a calculation with all the electrons."}, "notes": ["Sites are numbered by element in the order of the structure's list, and are given only where an element's atoms differ by 0.05 e or more.", "A Bader charge is not an oxidation state: in a salt it's usually smaller, and in an alloy it also counts how the atoms share the space.", "Our own script averages the atoms' charges, and gives any maximum of the density on a bond between two like atoms of a non-metal or metalloid to those atoms.", "Electrons between the atoms, as in an electride, count as an atom's unless the density has a maximum there.", "The values leave out spin–orbit coupling.", "The remaining notes are on the crystal's structure and ground state.", "r²SCAN puts the magnetic metals Cr, Fe and Co too low in energy beside many of their compounds, so one that has been made can seem unstable, most of all where that element is among its competing phases.", "r²SCAN can give a metal moments that are too large, or that the real one lacks, and can choose the wrong order."], "values": {"mean_charges_e": {"Mn": 0.99, "Co": 0.54, "Pt": -0.65}, "charges_of_unlike_sites_e": {"Co1": 0.51, "Co2": 0.53, "Co3": 0.59}, "mean_basin_volumes_Å3": {"Mn": 9.6, "Co": 10.2, "Pt": 17.3}}, "structure": {"cell": {"a": 8.743, "b": 5.401, "c": 4.634}, "sites": [["Mn", "2a", 0, 0, 0], ["Co", "2b", 0, 0.5, 0], ["Co", "2e", 0.25, 0, 0.3491], ["Co", "2f", 0.25, 0.5, 0.3333], ["Pt", "4h", 0, 0.2535, 0.5], ["Pt", "4k", 0.25, 0.253, 0.8489]], "relaxed_in": "r²SCAN", "starting_structure": "a calculated one from the Alexandria database"}, "ground_state": {"method": "r²SCAN", "program": "our DFT code", "energy_above_hull_meV_per_atom": 61, "magnetic_order": "ferromagnetic"}, "run_times": {"this_property": ["Our DFT code, r²SCAN single point with Bader charges (16 atoms, 448 k-points, spin-polarised): 2.7 min on 16 vCPUs (Intel Xeon)."]}}